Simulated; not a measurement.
{"formula": "Ba8Sr2Ga", "space_group": "C2/m", "property": "a calculation that gave no result", "of": {"calculation": "a calculation of field gradients", "settings": {"element": "Ga", "spin_orbit": false}}, "method": {"name": "a calculation of field gradients, for the crystal as relaxed in r²SCAN", "program": "dft"}, "caution": "The crystal's structure or ground state is in some doubt; see the notes after the results.", "structure": {"cell": {"a": 23.022, "b": 6.43, "c": 8.635, "beta": 94.74}, "sites": [["Ba", "4i", 0.0877, 0, 0.3561], ["Ba", "4i", 0.1293, 0, 0.858], ["Ba", "4i", 0.3138, 0, 0.8704], ["Ba", "4i", 0.4814, 0, 0.2156], ["Sr", "4i", 0.2878, 0, 0.375], ["Ga", "2a", 0, 0, 0]], "relaxed_in": "r²SCAN", "starting_structure": "a calculated one from the Alexandria database"}, "ground_state": {"method": "r²SCAN", "program": "dft", "energy_above_hull_meV_per_atom": 55, "magnetic_order": "antiferromagnetic"}, "notes_on_the_results": {"notes": ["The electrons settled in another state when they were calculated again.", "The remaining notes are on the crystal's structure and ground state.", "DFT often gives a metal weak moments that the real one lacks, so this one's may not be real.", "In its magnetic order, a distortion strains the crystal by up to 0.3% and shifts atoms by up to 0.07 Å, which is averaged out in the structure that is given."]}, "run_times": {"this_calculation": ["r²SCAN single point with electric field gradients, 2 runs (22 atoms, 96 k-points, spin-polarised): 17 to 32 min each on 32 vCPUs."]}}